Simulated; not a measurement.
{"material": "Ga(010) on La-ended La₂SiO₅(010) (X1 oxyorthosilicate structure)", "family": "metal films on oxides and halides", "design": {"metal": "Ga(010)", "substrate": "La2SiO5(010):La"}, "interface": "Ga(010) on La-ended La₂SiO₅(010) (X1 oxyorthosilicate structure)", "metal_structure": "α-gallium", "model": "A clean film on a clean face, at 0 K. It is strained to a common cell with at least six of its atoms to a layer, and never to a smaller one or a multiple of that, even where the two lattices match, so it usually meets the face at many different sites. The work of adhesion is the work to part them, or twice the metal's surface energy if that is less. The contact angle follows from it by the Young–Dupré equation.", "method": "r²SCAN+rVV10 with PAW at 450 eV, in the DFT code. The learned potential PET-MAD searched for the face's reconstruction and the film's placing, and DFT relaxed the lowest that it found, with the ceramic's lower half held and the film's outer layers rigid. There is no dipole correction. Each material's crystal and surface energy, and an insulator's band edges, were calculated once beforehand, and aren't among this design's timed runs.", "check_against_measurements": {"summary": "The work of adhesion was compared with published wetting, mostly read at second hand (Harding 1970, Ogino 1973, Li 1992, Gladkikh 2015, and others). Nearly all is of liquid drops, whose works were divided by 0.78, the median ratio of the liquids' measured tensions to the calculated surface energies. On 46 pairs, changes were 0.73 J/m² off, against 0.84 for predicting none, but changes of substrate alone were no better than predicting none, and Fe, Co and Ni on silica came out about 1 J/m² too low. So the least change is supported only for a change of metal. A single contact angle, fitted to all pairs, does better, at 0.60. Pairs that reacted in the laboratory were left out, though some are allowed here, such as Ti on MgO. The angle was not scored, and the height and the barrier are unchecked. Three pairs that were found later, on Y₂O₃ and BaTiO₃, were missed by 0.4 to 0.6 J/m², and leave those figures nearly as they are. Only 16 of the listed crystals were compared, so the rest are unchecked, as are films of Sb, Bi and compounds.", "properties": {"work of adhesion": {"bar": "missed, with an error in a change of 0.73 J/m² where at most 0.45 was allowed, and 73% of signs right where 80% were needed", "least_change_taken_as_resolved": "0.8 J/m²"}}, "failed": {"a work of adhesion's change between two substrates": "an error in a change of 0.68 J/m², against a bar of 0.45 and 0.60 for predicting no change"}}, "warnings": ["This face's ending names its highest atoms, or an ionic crystal's highest cation, which needn't make up its whole outer plane."], "caution": "Some of these results are doubtful; see the notes after them.", "work_of_adhesion_J_per_m2": 1.0, "work_to_part_J_per_m2": 1.0, "work_to_part_before_sides_relax_J_per_m2": 1.5, "work_to_part_by_PET_MAD_J_per_m2": 0.85, "given_back_as_sides_relax_J_per_m2": {"film": 0.23, "ceramic": 0.27}, "contact_angle_degrees": 104, "metal_surface_energy_J_per_m2": 1.32, "ceramic_surface_energy_mean_of_both_faces_J_per_m2": 1.41, "first_layer_above_highest_ceramic_atom_angstrom": 1.85, "first_layer_to_nearest_ceramic_atom": {"Ga–La": {"least_angstrom": 3.11, "mean_angstrom": 3.54, "film_atoms": 12, "film_atoms_near_the_least": 6, "near_means_within_angstrom": 0.35}, "Ga–O": {"least_angstrom": 1.84, "mean_angstrom": 2.9, "film_atoms": 12, "film_atoms_near_the_least": 4, "near_means_within_angstrom": 0.35}, "Ga–Si": {"least_angstrom": 3.83, "mean_angstrom": 5.23, "film_atoms": 12, "film_atoms_near_the_least": 2, "near_means_within_angstrom": 0.35}}, "in_the_top_angstrom_of_a_cell_of_the_bare_face": "2 La and 4 O", "area_angstrom2": 123.8, "film_principal_strains": [0.0352, -0.0047], "angle_as_laid_between_film_shortest_in_plane_bond_and_face_shortest_repeat_degrees": 15.5, "k_mesh": [3, 2, 1], "electron_barrier_with_HSE06_edges_eV": 2.48, "ceramic_HSE06_gap_on_its_mesh_eV": 6.28, "barrier_range_over_the_middle_atoms_eV": 0.71, "barrier_definition": "The bulk's HSE06 conduction edge, lined up on the electrostatic potential at the slab's middle atoms, less the slab's r²SCAN+rVV10 Fermi level. The range is the span of those atoms' line-ups. That span is between single sites of a thin, relaxed slab, and isn't the mean's error. In 173 test designs the innermost atoms alone moved the mean by at most about 0.25 eV.", "bulk_HSE06_and_r2SCAN_edges_seconds_on_16_CPUs": 377, "crystals": ["La₂SiO₅ is indexed in P21/c, with a = 9.288 Å, b = 7.463 Å, c = 7.031 Å, β = 108.5°, as DFT relaxed it. It started from the Materials Project's entry mp-5152, which PET-MAD relaxed first.", "Ga is indexed in Cmce, with a = 4.461 Å, b = 7.564 Å, c = 4.491 Å, as DFT relaxed it."], "structure_relaxed_by_PET_MAD": {"cell_angstrom": [[2.953, 8.806, 0.0], [-14.063, 0.0, 0.0], [0.0, 0.0, 36.273]], "elements": ["La", "La", "O", "O", "O", "O", "La", "La", "O", "O", "O", "O", "La", "La", "O", "O", "O", "O", "La", "La", "Si", "Si", "O", "O", "O", "O", "O", "O", "O", "O", "Si", "Si", "La", "La", "O", "O", "O", "O", "La", "La", "O", "O", "O", "O", "La", "La", "O", "O", "O", "O", "La", "La", "Si", "Si", "O", "O", "O", "O", "O", "O", "O", "O", "Si", "Si", "La", "La", "O", "O", "O", "O", "La", "La", "O", "O", "O", "O", "La", "La", "O", "O", "O", "O", "La", "La", "Si", "Si", "O", "O", "O", "O", "O", "O", "O", "O", "Si", "Si", "La", "La", "O", "O", "O", "O", "La", "La", "O", "O", "O", "O", "La", "La", "O", "O", "O", "O", "La", "La", "Si", "Si", "O", "O", "O", "O", "O", "O", "O", "O", "Si", "Si", "Ga", "Ga", "Ga", "Ga", "Ga", "Ga", "Ga", "Ga", "Ga", "Ga", "Ga", "Ga", "Ga", "Ga", "Ga", "Ga", "Ga", "Ga", "Ga", "Ga", "Ga", "Ga", "Ga", "Ga", "Ga", "Ga", "Ga", "Ga", "Ga", "Ga", "Ga", "Ga", "Ga", "Ga", "Ga", "Ga", "Ga", "Ga", "Ga", "Ga", "Ga", "Ga", "Ga", "Ga", "Ga", "Ga", "Ga", "Ga", "Ga", "Ga", "Ga", "Ga", "Ga", "Ga", "Ga", "Ga", "Ga", "Ga", "Ga", "Ga", "Ga", "Ga", "Ga", "Ga", "Ga", "Ga", "Ga", "Ga", "Ga", "Ga", "Ga", "Ga"], "positions_angstrom": [[-3.752, 4.584, 19.926], [-10.773, 4.644, 19.886], [-1.718, 5.495, 19.467], [-8.728, 5.534, 19.477], [-12.804, 3.347, 19.759], [-5.832, 3.358, 19.788], [-1.575, 7.756, 19.488], [-8.619, 7.76, 19.579], [-2.834, 0.477, 18.658], [-9.937, 0.558, 18.775], [-3.848, 7.444, 19.984], [-10.91, 7.263, 20.034], [1.912, 7.653, 17.939], [-5.124, 7.669, 17.988], [-2.601, 3.197, 18.116], [-9.602, 3.229, 18.132], [-4.87, 5.345, 17.991], [-11.931, 5.351, 17.962], [-0.218, 4.298, 18.192], [-7.226, 4.36, 18.189], [-2.609, 1.656, 17.593], [-9.651, 1.673, 17.65], [-0.253, 6.815, 17.422], [-7.284, 6.866, 17.472], [-2.691, 7.752, 17.241], [-9.723, 7.772, 17.294], [-1.198, 1.269, 16.842], [-8.248, 1.223, 16.914], [-3.763, 1.679, 16.405], [-10.789, 1.696, 16.443], [-1.5, 6.978, 16.37], [-8.53, 7.004, 16.417], [-3.986, 4.181, 16.119], [-11.011, 4.185, 16.118], [0.797, 3.36, 16.088], [-6.247, 3.359, 16.094], [-1.851, 5.436, 15.981], [-8.862, 5.457, 16.025], [-6.034, 0.955, 15.745], [-13.054, 0.966, 15.751], [2.233, 7.957, 15.15], [-4.807, 7.977, 15.136], [-1.236, 7.894, 15.071], [-8.271, 7.918, 15.115], [-2.529, 0.964, 14.327], [-9.563, 0.962, 14.353], [-5.172, 5.443, 14.28], [-12.2, 5.435, 14.273], [-2.694, 3.338, 14.208], [-9.719, 3.345, 14.221], [-0.46, 4.302, 14.265], [-7.493, 4.308, 14.271], [2.044, 7.006, 13.856], [-4.993, 7.012, 13.853], [-0.318, 1.794, 13.777], [-7.354, 1.797, 13.777], [-4.885, 1.186, 13.524], [-11.912, 1.188, 13.524], [0.802, 7.576, 12.958], [-6.242, 7.576, 12.962], [-3.755, 6.986, 12.776], [-10.778, 6.984, 12.782], [-6.136, 1.774, 12.667], [-13.168, 1.774, 12.667], [-3.652, 4.519, 12.341], [-10.683, 4.519, 12.341], [-1.386, 5.406, 12.32], [-8.417, 5.406, 12.32], [1.079, 3.354, 12.268], [-5.952, 3.354, 12.268], [-1.549, 7.832, 12.122], [-8.58, 7.832, 12.122], [-2.99, 0.889, 11.376], [-10.022, 0.889, 11.376], [-6.418, 0.857, 11.379], [-13.449, 0.857, 11.379], [1.971, 7.651, 10.564], [-5.06, 7.651, 10.564], [-2.279, 3.325, 10.448], [-9.311, 3.325, 10.448], [-4.884, 5.282, 10.501], [-11.915, 5.282, 10.501], [-0.143, 4.609, 10.467], [-7.174, 4.609, 10.467], [-2.63, 1.766, 10.079], [-9.661, 1.766, 10.079], [-0.251, 7.083, 9.864], [-7.282, 7.083, 9.864], [-2.692, 7.59, 10.015], [-9.723, 7.59, 10.015], [-1.452, 0.983, 9.232], [-8.483, 0.983, 9.232], [-3.824, 1.915, 8.947], [-10.855, 1.915, 8.947], [-1.599, 7.104, 8.93], [-8.63, 7.104, 8.93], [-3.837, 4.381, 8.369], [-10.868, 4.381, 8.369], [0.756, 3.578, 8.479], [-6.275, 3.578, 8.479], [-1.644, 5.584, 8.367], [-8.675, 5.584, 8.367], [-6.09, 1.282, 8.968], [-13.122, 1.282, 8.968], [-11.491, 6.842, 8.183], [-4.46, 6.842, 8.183], [-1.712, 8.224, 7.728], [-8.743, 8.224, 7.728], [-2.443, 0.858, 6.802], [-9.475, 0.858, 6.802], [-4.929, 5.086, 6.354], [-11.961, 5.086, 6.354], [-2.054, 3.192, 6.811], [-9.086, 3.192, 6.811], [-0.308, 4.484, 6.644], [-7.34, 4.484, 6.644], [-11.773, 6.706, 6.583], [-4.742, 6.706, 6.583], [0.258, 0.803, 6.786], [-6.774, 0.803, 6.786], [-4.415, 0.568, 5.5], [-11.446, 0.568, 5.5], [0.946, 7.459, 6.141], [-6.086, 7.459, 6.141], [-3.341, 7.233, 5.8], [-10.372, 7.233, 5.8], [-2.617, 8.622, 6.276], [-9.649, 8.622, 6.276], [-11.099, 7.32, 21.947], [-10.367, 11.564, 21.417], [-15.176, 10.14, 21.725], [-13.26, 14.898, 22.95], [-19.978, 10.869, 21.516], [-20.543, 6.426, 21.499], [-12.849, 11.018, 21.428], [-13.764, 6.7, 21.737], [-17.583, 11.503, 21.374], [-18.064, 7.407, 21.875], [-21.67, 12.129, 22.868], [-22.371, 7.582, 22.894], [-12.356, 5.1, 23.058], [-10.048, 9.653, 22.939], [-15.017, 8.299, 23.61], [-14.438, 12.169, 23.271], [-19.79, 8.777, 22.989], [-18.7, 13.198, 23.073], [-12.663, 9.037, 22.997], [-11.857, 12.842, 23.173], [-17.283, 9.685, 23.198], [-16.09, 14.061, 23.248], [-21.794, 9.916, 24.072], [-23.85, 5.71, 23.711], [-12.871, 9.032, 25.566], [-11.394, 13.436, 25.566], [-17.066, 10.5, 25.566], [-18.542, 6.097, 25.566], [-21.262, 11.968, 25.566], [-22.738, 7.565, 25.566], [-10.286, 9.752, 25.566], [-8.81, 14.155, 25.566], [-14.481, 11.219, 25.566], [-15.958, 6.816, 25.566], [-18.677, 12.687, 25.566], [-20.153, 8.284, 25.566], [-13.609, 6.831, 26.991], [-12.132, 11.234, 26.991], [-17.804, 8.299, 26.991], [-16.328, 12.702, 26.991], [-22.0, 9.766, 26.991], [-20.523, 14.169, 26.991], [-11.024, 7.55, 26.991], [-9.548, 11.953, 26.991], [-15.219, 9.018, 26.991], [-13.743, 13.421, 26.991], [-19.415, 10.485, 26.991], [-20.891, 6.082, 26.991], [-10.773, 8.299, 29.348], [-9.297, 12.702, 29.348], [-14.968, 9.766, 29.348], [-13.492, 14.169, 29.348], [-19.164, 11.234, 29.348], [-20.64, 6.831, 29.348], [-12.384, 10.485, 29.348], [-13.86, 6.082, 29.348], [-16.579, 11.953, 29.348], [-18.055, 7.55, 29.348], [-20.774, 13.421, 29.348], [-22.251, 9.018, 29.348], [-11.511, 6.097, 30.773], [-10.035, 10.5, 30.773], [-15.707, 7.565, 30.773], [-14.23, 11.968, 30.773], [-19.902, 9.033, 30.773], [-18.426, 13.436, 30.773], [-13.122, 8.284, 30.773], [-11.645, 12.687, 30.773], [-17.317, 9.752, 30.773], [-15.841, 14.154, 30.773], [-21.513, 11.219, 30.773], [-22.989, 6.816, 30.773]]}, "structure_relaxed_by_DFT": {"cell_angstrom": [[2.953, 8.806, 0.0], [-14.063, 0.0, 0.0], [0.0, 0.0, 36.273]], "elements": ["La", "La", "O", "O", "O", "O", "La", "La", "O", "O", "O", "O", "La", "La", "O", "O", "O", "O", "La", "La", "Si", "Si", "O", "O", "O", "O", "O", "O", "O", "O", "Si", "Si", "La", "La", "O", "O", "O", "O", "La", "La", "O", "O", "O", "O", "La", "La", "O", "O", "O", "O", "La", "La", "Si", "Si", "O", "O", "O", "O", "O", "O", "O", "O", "Si", "Si", "La", "La", "O", "O", "O", "O", "La", "La", "O", "O", "O", "O", "La", "La", "O", "O", "O", "O", "La", "La", "Si", "Si", "O", "O", "O", "O", "O", "O", "O", "O", "Si", "Si", "La", "La", "O", "O", "O", "O", "La", "La", "O", "O", "O", "O", "La", "La", "O", "O", "O", "O", "La", "La", "Si", "Si", "O", "O", "O", "O", "O", "O", "O", "O", "Si", "Si", "Ga", "Ga", "Ga", "Ga", "Ga", "Ga", "Ga", "Ga", "Ga", "Ga", "Ga", "Ga", "Ga", "Ga", "Ga", "Ga", "Ga", "Ga", "Ga", "Ga", "Ga", "Ga", "Ga", "Ga", "Ga", "Ga", "Ga", "Ga", "Ga", "Ga", "Ga", "Ga", "Ga", "Ga", "Ga", "Ga", "Ga", "Ga", "Ga", "Ga", "Ga", "Ga", "Ga", "Ga", "Ga", "Ga", "Ga", "Ga", "Ga", "Ga", "Ga", "Ga", "Ga", "Ga", "Ga", "Ga", "Ga", "Ga", "Ga", "Ga", "Ga", "Ga", "Ga", "Ga", "Ga", "Ga", "Ga", "Ga", "Ga", "Ga", "Ga", "Ga"], "positions_angstrom": [[-3.744, 4.622, 19.88], [-10.753, 4.677, 19.848], [-1.699, 5.518, 19.464], [-8.709, 5.565, 19.455], [-12.787, 3.341, 19.698], [-5.825, 3.359, 19.674], [-1.557, 7.774, 19.499], [-8.61, 7.781, 19.558], [-2.814, 0.514, 18.691], [-9.899, 0.587, 18.778], [-3.839, 7.468, 19.947], [-10.924, 7.255, 20.04], [1.916, 7.679, 17.954], [-5.115, 7.696, 17.967], [-2.561, 3.217, 18.098], [-9.576, 3.247, 18.096], [-4.859, 5.378, 17.943], [-11.923, 5.378, 17.932], [-0.203, 4.335, 18.166], [-7.224, 4.397, 18.129], [-2.596, 1.668, 17.59], [-9.642, 1.686, 17.623], [-0.243, 6.842, 17.42], [-7.281, 6.898, 17.437], [-2.672, 7.796, 17.24], [-9.715, 7.81, 17.279], [-1.206, 1.251, 16.815], [-8.258, 1.229, 16.855], [-3.766, 1.688, 16.417], [-10.801, 1.697, 16.439], [-1.489, 7.006, 16.364], [-8.532, 7.029, 16.388], [-3.969, 4.186, 16.113], [-11.009, 4.185, 16.111], [0.792, 3.365, 16.075], [-6.241, 3.364, 16.07], [-1.842, 5.457, 15.983], [-8.864, 5.474, 16.01], [-6.029, 0.966, 15.735], [-13.06, 0.962, 15.721], [2.222, 7.96, 15.142], [-4.811, 7.977, 15.134], [-1.228, 7.911, 15.054], [-8.288, 7.931, 15.074], [-2.523, 0.959, 14.342], [-9.553, 0.961, 14.36], [-5.172, 5.436, 14.274], [-12.204, 5.428, 14.266], [-2.692, 3.349, 14.198], [-9.721, 3.354, 14.209], [-0.457, 4.306, 14.26], [-7.488, 4.31, 14.257], [2.042, 7.003, 13.85], [-4.992, 7.008, 13.85], [-0.322, 1.797, 13.771], [-7.355, 1.802, 13.773], [-4.885, 1.18, 13.519], [-11.911, 1.184, 13.516], [0.802, 7.572, 12.943], [-6.24, 7.572, 12.951], [-3.751, 6.983, 12.772], [-10.776, 6.981, 12.777], [-6.136, 1.774, 12.667], [-13.168, 1.774, 12.667], [-3.652, 4.519, 12.341], [-10.683, 4.519, 12.341], [-1.386, 5.406, 12.32], [-8.417, 5.406, 12.32], [1.079, 3.354, 12.268], [-5.952, 3.354, 12.268], [-1.549, 7.832, 12.122], [-8.58, 7.832, 12.122], [-2.99, 0.889, 11.376], [-10.022, 0.889, 11.376], [-6.418, 0.857, 11.379], [-13.449, 0.857, 11.379], [1.971, 7.651, 10.564], [-5.06, 7.651, 10.564], [-2.279, 3.325, 10.448], [-9.311, 3.325, 10.448], [-4.884, 5.282, 10.501], [-11.915, 5.282, 10.501], [-0.143, 4.609, 10.467], [-7.174, 4.609, 10.467], [-2.63, 1.766, 10.079], [-9.661, 1.766, 10.079], [-0.251, 7.083, 9.864], [-7.282, 7.083, 9.864], [-2.692, 7.59, 10.015], [-9.723, 7.59, 10.015], [-1.452, 0.983, 9.232], [-8.483, 0.983, 9.232], [-3.824, 1.915, 8.947], [-10.855, 1.915, 8.947], [-1.599, 7.104, 8.93], [-8.63, 7.104, 8.93], [-3.837, 4.381, 8.369], [-10.868, 4.381, 8.369], [0.756, 3.578, 8.479], [-6.275, 3.578, 8.479], [-1.644, 5.584, 8.367], [-8.675, 5.584, 8.367], [-6.09, 1.282, 8.968], [-13.122, 1.282, 8.968], [-11.491, 6.842, 8.183], [-4.46, 6.842, 8.183], [-1.712, 8.224, 7.728], [-8.743, 8.224, 7.728], [-2.443, 0.858, 6.802], [-9.475, 0.858, 6.802], [-4.929, 5.086, 6.354], [-11.961, 5.086, 6.354], [-2.054, 3.192, 6.811], [-9.086, 3.192, 6.811], [-0.308, 4.484, 6.644], [-7.34, 4.484, 6.644], [-11.773, 6.706, 6.583], [-4.742, 6.706, 6.583], [0.258, 0.803, 6.786], [-6.774, 0.803, 6.786], [-4.415, 0.568, 5.5], [-11.446, 0.568, 5.5], [0.946, 7.459, 6.141], [-6.086, 7.459, 6.141], [-3.341, 7.233, 5.8], [-10.372, 7.233, 5.8], [-2.617, 8.622, 6.276], [-9.649, 8.622, 6.276], [-11.081, 7.255, 21.967], [-10.244, 11.543, 21.384], [-15.263, 10.343, 21.75], [-13.374, 14.802, 22.95], [-20.014, 10.749, 21.369], [-20.522, 6.432, 21.463], [-12.792, 10.909, 21.395], [-13.791, 6.607, 21.73], [-17.664, 11.498, 21.224], [-18.065, 7.463, 21.839], [-21.768, 11.898, 22.735], [-22.444, 7.425, 22.925], [-12.335, 4.986, 23.008], [-10.116, 9.543, 22.866], [-15.2, 8.292, 23.438], [-14.341, 12.221, 23.25], [-19.936, 8.728, 22.916], [-18.575, 13.175, 23.015], [-12.759, 8.921, 22.986], [-11.809, 12.812, 23.105], [-17.454, 9.722, 23.155], [-16.034, 14.082, 23.222], [-21.942, 9.835, 24.141], [-23.842, 5.426, 23.669], [-12.858, 9.043, 25.54], [-11.382, 13.446, 25.54], [-17.053, 10.511, 25.54], [-18.53, 6.108, 25.54], [-21.249, 11.979, 25.54], [-22.725, 7.576, 25.54], [-10.273, 9.762, 25.54], [-8.797, 14.165, 25.54], [-14.468, 11.23, 25.54], [-15.945, 6.827, 25.54], [-18.664, 12.698, 25.54], [-20.14, 8.295, 25.54], [-13.596, 6.842, 26.964], [-12.12, 11.245, 26.964], [-17.792, 8.31, 26.964], [-16.315, 12.712, 26.964], [-21.987, 9.777, 26.964], [-20.511, 14.18, 26.964], [-11.011, 7.561, 26.964], [-9.535, 11.964, 26.964], [-15.207, 9.028, 26.964], [-13.73, 13.432, 26.964], [-19.402, 10.496, 26.964], [-20.878, 6.093, 26.964], [-10.76, 8.31, 29.322], [-9.284, 12.712, 29.322], [-14.956, 9.777, 29.322], [-13.479, 14.18, 29.322], [-19.151, 11.245, 29.322], [-20.627, 6.842, 29.322], [-12.371, 10.496, 29.322], [-13.847, 6.093, 29.322], [-16.566, 11.964, 29.322], [-18.042, 7.561, 29.322], [-20.762, 13.432, 29.322], [-22.238, 9.028, 29.322], [-11.498, 6.108, 30.746], [-10.022, 10.511, 30.746], [-15.694, 7.576, 30.746], [-14.218, 11.979, 30.746], [-19.889, 9.043, 30.746], [-18.413, 13.446, 30.746], [-13.109, 8.295, 30.746], [-11.633, 12.698, 30.746], [-17.304, 9.762, 30.746], [-15.828, 14.165, 30.746], [-21.5, 11.23, 30.746], [-22.976, 6.827, 30.746]]}, "notes_on_the_results": {"warnings": ["The first layer's atoms have moved sideways against one another by 0.8 Å in rms, so that layer has turned or rearranged under the rest of the film, and the results are for that structure. In PET-MAD this placing takes 0.85 J/m² to part, against a median of 0.84 for all 16.", "The ceramic's top, from which the height is taken, is at its highest O, and 0.27 Å above the bare face's. Of the atoms in its outer 1 Å, 2 of 8 O have risen by 0.21 to 0.31 Å, 2 of 4 La have risen by 0.11 Å and 2 of 8 O have sunk by 0.27 to 0.28 Å. The rest have kept their heights within 0.1 Å.", "Ga(010) is a costly face of α-Ga (1.32 J/m², against 0.75 for (100) by the same method), so it overstates how strongly gallium can hold."]}, "run_times": ["search of a film's placings with PET-MAD (200 atoms): 503 s on 16 vCPUs (AMD EPYC).", "r²SCAN+rVV10 relaxation of a slab, 6 runs (72 to 200 atoms): 65 to 1,139 s each on 16 vCPUs (AMD EPYC, Intel Xeon).", "r²SCAN+rVV10 levels of a slab (200 atoms): 187 s on 16 vCPUs (Intel Xeon)."]}